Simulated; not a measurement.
{"title": "Later ligand exchange, on hydroxylated monoclinic HfO₂(-111), with 2.3 terminal OH and 2.3 bridging OH per nm²: first WF₆ binds at O–H and loses F as HF; and in this step the grafted group loses F as HF to another O–H", "sort": "later ligand exchange", "process": "Steps of this sort occur in a precursor's half-cycle of atomic layer deposition. These molecules and this surface are one of many combinations that were calculated for comparison, and need not be a working process.", "equation": "O–H* + O–WF₅* → (O)₂WF₄* + HF", "notation": "A star marks what is bound to the surface. The atoms before a grafted atom count the surface's hydrogens that its ligands have taken, and it may be bonded to more.", "surface": "hydroxylated monoclinic HfO₂(-111), with 2.3 terminal OH and 2.3 bridging OH per nm², carrying the product of O–H* + WF₆ → O–WF₅* + HF. Its W atom is bonded to two O of the face's own", "molecules": ["WF₆, tungsten hexafluoride", "HF, hydrogen fluoride"], "series": [{"series": "on several surfaces: first WF₆ binds at X–H and loses F as HF; and in this step the grafted group loses F as HF to another X–H", "what_changes": "the surface", "here": "hydroxylated monoclinic HfO₂(-111), with 2.3 terminal OH and 2.3 bridging OH per nm²"}, {"series": "on hydroxylated monoclinic HfO₂(-111), with 2.3 terminal OH and 2.3 bridging OH per nm²: WF₆ loses one F after another, the first as it arrives from the gas", "what_changes": "the number of ligands already lost", "here": 1}], "method": {"slab": "The slab was cut from the bulk crystal, with 3 trilayers, of which the lowest is held. Water was split on it, at places that were sought with the learned potential PET-MAD and ranked in r²SCAN+rVV10. Its back has the same ending, which is held too. The cell has r²SCAN+rVV10's own lattice constants. A terminal OH can lean over to bridge two Hf at almost no change of energy, so an adsorbate can move it. On the like face of ZrO₂ every OH is bridging. For this record DFT relaxed all but the 45 held atoms of the slab's 131 (Hf₃₆WH₁₁O₇₈F₅), in a periodic cell of 11.87 by 12.09 Å at 114° (1.31 nm²) that is 25 Å high. Any DFT that went into making the slab beforehand, as for its lattice constants, was done in our DFT code, another plane-wave PAW code.", "dft": "Plane-wave PAW DFT in VASP 6.6.1, with a cutoff of 500 eV, the Γ point alone, Gaussian smearing of 0.01 eV and a dipole correction. Each gas is one molecule in a box, at the same cutoff. The PAW datasets are VASP's F_GW_new, H_GW, Hf_sv_GW, O_GW_new and W_sv_GW, whose projectors are applied in real space on slabs. Structures were converged on r²SCAN+rVV10's own forces, to 0.03 eV/Å unless a doubt says otherwise, by our optimiser, in which a learned potential only chooses the next point. Each energy is then a single point from a fresh start, with its total moment held at a whole number. Where a closed shell on a slab had orbitals that polarise easily, or a narrow gap, a start with opposed moments was tried too, and a triplet if that won, if the gap was narrow or, in r²SCAN+rVV10, if one atom had filled and empty levels close together. A molecule with a small gap was tried at other total moments. Other methods began from r²SCAN+rVV10's moments, and on a slab kept an open shell's total. The lowest state is given, and that search can miss a lower one. The values in HSE06-D3(BJ), rev-vdW-DF2 and RPBE are such single points on r²SCAN+rVV10's structures, and not those methods' own minima or saddles. RPBE has no dispersion term, so can put a state that dispersion binds, as it does a large adsorbed molecule, far too high. Short launches in RPBE start each run, seed its spins, and print the charges of r²SCAN+rVV10's orbitals, which they then hold still. Their energies and forces, of which VASP can warn, aren't used.", "search": "Paths were searched with the potential PET-MAD (PET-MAD-S 1.6, learned from r²SCAN without spin), with D3(BJ) added. From 24 choices of reacting atoms it relaxed 203 poses with the bonds half made, tried to climb from 32 of them to saddles, and drove the bonds from 20 other starts, and found 12 paths, repeats included. The choices were of these sorts: at an OH bonded to two Hf, with that group's own hydrogen; at an O atom bonded to three Hf, with the proton of a neighbour, an OH bonded to two Hf; with the proton of an OH bonded to two Hf, the W keeping the bonds that it has; with the proton of an OH bonded to one Hf, the W keeping the bonds that it has. A second learned potential made 162 further searches for saddles. The path that is given began as the second potential's proposal. 5 of the lowest paths were then tried in DFT. The record gives one that runs downhill from the gas if there is one, and otherwise the lowest, preferring those without side reactions. Each saddle has a negative curvature in DFT, and was followed down on both sides. A lower path, or another reaction altogether, may exist.", "zero_point_terms": "They are harmonic, from the vibrations of 6 atoms at and around the reacting bonds, with all the others held. Each is for r²SCAN+rVV10's own states, and needn't suit a method whose value is between others. DFT's are from central differences of 0.03 Å, which soften the turning of an X–H, so that a free H₂'s or HF's reads up to about 200i cm⁻¹. "}, "known_errors": ["This sort of step missed our check against measurements. Against 4 measured apparent activation energies, of silanes with silica's OH and of water with Al–CH₃, with zero-point terms added, r²SCAN+rVV10 was off by 0.27 eV on average (31% of their mean size), and too low in 2. On the same structures the error was 0.26 eV (30%) in HSE06-D3(BJ), 0.28 eV (33%) in rev-vdW-DF2, 0.48 eV (56%) in RPBE. Of 5 differences over 0.3 eV between those cases, r²SCAN+rVV10 had the right sign in 3, and was off by 0.45 eV (55%) on average. One reference was measured in supercritical CO₂, and one is our slope through two measured rates. No barrier of a metal precursor, or on a nitride, was checked. As a rough test of energies, one molecule's ligand exchanges in r²SCAN+rVV10 released this share of a whole cycle's measured heat, which includes the film's condensation: 72% for Al₂O₃. These checks, and any counts of repeated searches, are from calculations in our DFT code, another code. On our DFT code's structures for 81 cases, VASP's barriers and energies differed from that code's by a mean 0.016 eV in r²SCAN+rVV10 (1.4% of their mean size), by 0.009 eV or less in HSE06-D3(BJ) and RPBE (under 1%), and by 0.031 eV in rev-vdW-DF2 (3%). In the 38 quickest of 64 cases that were repeated whole, r²SCAN+rVV10's values differed by a median 0.013 eV (1%). But three of those searches ended with another path or site, and had values up to fourfold, or 1.5 eV, apart.", "In 97 random steps of this kind, searched with one potential, a second search with twice the tries found a path more than 0.1 eV lower, or one with no barrier, in 16, where barriers averaged 0.9 eV. Three slower ones hadn't ended, and neither search can find a mechanism that wasn't among its routes.", "In our DFT code, a finer k-mesh moved barriers and reaction energies by under 0.01 eV on average (under 1%), and by 0.17 eV at most.", "Energies are electronic ones, extrapolated to no smearing, with no zero-point, thermal or entropy terms and no spin–orbit coupling. They hold for this slab and coverage, and the slab's size wasn't varied for this case."], "reacting_bonds": {"site_and_mechanism": "with the proton of an OH bonded to two Hf, the W keeping the bonds that it has", "bonds_to_form": ["H118–F127"], "bonds_to_break": ["O115–H118"], "bonds_free_to_break_or_stay": ["W126–F127"]}, "outcome": "One saddle was found on the path. The path's largest rise is from the surface before the step to the products apart.", "values": [{"quantity": "barrier", "definition": "The energy of the saddle less that of the surface before the step. The path itself starts 0.18 eV above the latter, and no barrier between those two was calculated.", "eV": {"r²SCAN+rVV10": 1.4, "HSE06-D3(BJ)": 1.37, "rev-vdW-DF2": 1.27, "RPBE": 1.22}, "agreement": "The slab's 3 methods with dispersion span 0.13 eV, or 9% of r²SCAN+rVV10's value.", "zero_point_term_to_add_eV": {"r²SCAN+rVV10": -0.06}}, {"quantity": "reverse barrier", "definition": "The energy of the saddle less that of the path's end.", "eV": {"r²SCAN+rVV10": 0.02, "HSE06-D3(BJ)": 0.09, "rev-vdW-DF2": 0.05, "RPBE": 0.16}, "agreement": "The slab's 3 methods with dispersion span 0.07 eV.", "zero_point_term_to_add_eV": {"r²SCAN+rVV10": -0.02}}, {"quantity": "largest rise", "definition": "Each method's own largest rise from one state to a later one, between the reactants and the products, among the states that it calculated. In r²SCAN+rVV10 it's from the surface before the step to the products apart.", "eV": {"r²SCAN+rVV10": 2.09, "HSE06-D3(BJ)": 1.91, "rev-vdW-DF2": 1.83, "RPBE": 1.35}, "agreement": "The slab's 3 methods with dispersion span 0.26 eV, or 12% of r²SCAN+rVV10's value.", "zero_point_term_to_add_eV": {"r²SCAN+rVV10": -0.11}}, {"quantity": "reaction energy", "definition": "The energy of the products apart less that of the surface before the step. It's negative where the step releases energy. The surface after was relaxed from this path's end, and may not be in its lowest form.", "eV": {"r²SCAN+rVV10": 2.09, "HSE06-D3(BJ)": 1.91, "rev-vdW-DF2": 1.83, "RPBE": 1.35}, "agreement": "The slab's 3 methods with dispersion agree on the sign, and span 0.26 eV, or 12% of r²SCAN+rVV10's value. RPBE, without dispersion, has the same sign as r²SCAN+rVV10.", "zero_point_term_to_add_eV": {"r²SCAN+rVV10": -0.11}}, {"quantity": "reaction energy before anything leaves", "definition": "The energy of the path's end less that of the surface before the step.", "eV": {"r²SCAN+rVV10": 1.38, "HSE06-D3(BJ)": 1.28, "rev-vdW-DF2": 1.22, "RPBE": 1.06}, "agreement": "The slab's 3 methods with dispersion agree on the sign, and span 0.16 eV, or 12% of r²SCAN+rVV10's value. RPBE, without dispersion, has the same sign as r²SCAN+rVV10.", "zero_point_term_to_add_eV": {"r²SCAN+rVV10": -0.04}}, {"quantity": "desorption energy of what leaves", "definition": "The energy of the products apart less that of the path's end. It includes the surface's relaxation afterwards, and no barrier to it was searched for.", "eV": {"r²SCAN+rVV10": 0.7, "HSE06-D3(BJ)": 0.63, "rev-vdW-DF2": 0.6, "RPBE": 0.29}, "agreement": "The slab's 3 methods with dispersion agree on the sign, and span 0.10 eV, or 14% of r²SCAN+rVV10's value. RPBE, without dispersion, has the same sign as r²SCAN+rVV10.", "zero_point_term_to_add_eV": {"r²SCAN+rVV10": -0.07}}], "notes": ["A separate search over sites and conformers found no product of this equation alone that lies more than 0.05 eV below this path's.", "No rate is given, since the barrier or the vibrations that were calculated don't support one.", "HSE06-D3(BJ)'s exact exchange is on VASP's coarser grid (PRECFOCK = Fast). "], "states": {"about": "All of these are r²SCAN+rVV10's, unless a key names another method. An atom's number is its place in the cell, and a bonded neighbour is any atom within about 1.3 times the sum of the covalent radii, which at a saddle can be a mere contact. Energies count from the surface before the step, with any arriving gas far away. An imaginary wavenumber is from DFT's curvature along a direction that the optimiser's model gave, so its size is roughly a lower limit. Stiff vibrations are the harmonic ones above 1300 cm⁻¹, of the atoms around the reacting bonds alone. A slab's gap and edges are those of the whole thin slab at its k-points, surface states and underside included, so they aren't the material's own. Where a molecule has no bound empty level, its LUMO is a state of its box. The dipole is the whole cell's, and is positive where its positive end is on top. Bader's charges are from VASP's smooth valence density, in basins that critic2 found, and in tests lay up to 0.23 e from those of our DFT code (about 6% of Si's, and 10% of H's). ", "in_order": [{"state": "the surface before the step", "is": "a minimum", "energy_eV": 0.0, "lengths_Å": {"H118–F127": 4.24, "O115–H118": 0.97, "W126–F127": 1.86}, "stiff_vibrations_per_cm": [3565], "bonded_neighbours_Å": {"O115": "H118 0.97, Hf108 2.14, Hf92 2.15", "H118": "O115 0.97", "W126": "O121 1.71, O109 1.99, F128 1.85, F127 1.86, F129 2.10, F130 2.11, F131 2.15", "F127": "W126 1.86"}, "bader_charges_e": {"O115": -1.34, "H118": 0.68, "W126": 3.19, "F127": -0.59}, "gap_eV": {"r²SCAN+rVV10": 3.81, "HSE06-D3(BJ)": 4.94}, "band_edges_from_the_vacuum_eV": {"r²SCAN+rVV10": {"highest_filled": -7.81, "lowest_empty": -4.0}, "HSE06-D3(BJ)": {"highest_filled": -8.6, "lowest_empty": -3.66}}, "dipole_e_Å": -0.57}, {"state": "the path's start", "is": "a minimum", "energy_eV": 0.18, "lengths_Å": {"H118–F127": 1.7, "O115–H118": 0.97, "W126–F127": 2.06}, "other_bonds_since_the_reactants": "Hf97–F127 and Hf100–O121 formed, and Hf100–F129 parted"}, {"state": "the saddle", "is": "a saddle", "energy_eV": 1.4, "lengths_Å": {"H118–F127": 1.01, "O115–H118": 1.41, "W126–F127": 2.77}, "angles_deg": {"O115–H118–F127": 176, "W126–F127–H118": 122}, "stiff_vibrations_per_cm": [2418], "bonded_neighbours_Å": {"O115": "Hf108 2.02, Hf92 2.03", "H118": "F127 1.01", "W126": "O121 1.72, O109 1.93, F129 1.83, F128 1.84, F130 2.05, F131 2.07", "F127": "H118 1.01"}, "bader_charges_e": {"O115": -1.27, "H118": 0.74, "W126": 3.19, "F127": -0.8}, "gap_eV": {"r²SCAN+rVV10": 2.71, "HSE06-D3(BJ)": 3.79}, "dipole_e_Å": -0.45, "other_bonds_since_the_reactants": "Hf100–O121 formed, and Hf100–F129 parted"}, {"state": "the path's end", "is": "a minimum", "energy_eV": 1.38, "lengths_Å": {"H118–F127": 0.97, "O115–H118": 1.51, "W126–F127": 3.2}, "stiff_vibrations_per_cm": [2975], "bonded_neighbours_Å": {"O115": "Hf108 2.01, Hf92 2.01", "H118": "F127 0.97", "W126": "O121 1.72, O109 1.91, F129 1.83, F128 1.83, F130 2.04, F131 2.06", "F127": "H118 0.97"}, "bader_charges_e": {"O115": -1.25, "H118": 0.76, "W126": 3.19, "F127": -0.82}, "gap_eV": {"r²SCAN+rVV10": 2.7, "HSE06-D3(BJ)": 3.78}, "dipole_e_Å": -0.51, "other_bonds_since_the_reactants": "Hf100–O121 formed, and Hf100–F129 parted"}, {"state": "the surface after the step", "is": "a minimum", "bonded_neighbours_Å": {"O115": "Hf92 1.97, Hf108 1.97", "W126": "O121 1.72, O109 1.89, F129 1.83, F128 1.85, F130 2.04, F131 2.06"}, "bader_charges_e": {"O115": -1.21, "W126": 3.18}, "gap_eV": {"r²SCAN+rVV10": 2.54, "HSE06-D3(BJ)": 3.58}, "band_edges_from_the_vacuum_eV": {"r²SCAN+rVV10": {"highest_filled": -7.16, "lowest_empty": -4.62}, "HSE06-D3(BJ)": {"highest_filled": -7.89, "lowest_empty": -4.3}}, "dipole_e_Å": -0.21, "other_bonds_since_the_reactants": "Hf100–O121 formed, and Hf100–F129 parted"}, {"state": "the leaving gas", "is": "a molecule of HF", "lengths_Å": {"H118–F127": 0.92}, "stiff_vibrations_per_cm": [4052], "bonded_neighbours_Å": {"H118": "F127 0.92", "F127": "H118 0.92"}, "bader_charges_e": {"H118": 0.77, "F127": -0.77}, "homo_lumo_gap_eV": {"r²SCAN+rVV10": 9.72, "HSE06-D3(BJ)": 10.73}}]}, "structures": {"about": "Positions in Å of the reacting groups and the atoms that hold them, with the vacuum along +z. The slab is periodic in its plane, so two bonded atoms may be printed a cell apart. The minima and saddles are r²SCAN+rVV10's.", "the path's start": "Hf92 7.74 5.36 14.49; Hf97 8.22 9.35 14.78; Hf108 4.99 7.16 15.04; O109 10.36 8.97 15.48; O115 6.59 6.24 16.10; H118 7.15 6.82 16.64; O121 10.76 7.26 17.20; W126 10.09 8.84 17.44; F127 8.43 7.95 16.60; F128 8.85 8.78 18.81; F129 11.29 9.09 18.83; F130 8.62 10.24 16.68; F131 10.88 10.69 17.18", "the saddle": "Hf92 7.68 5.39 14.56; Hf97 8.20 9.35 14.67; Hf108 5.05 7.13 15.09; O109 10.36 8.88 15.54; O115 6.66 6.34 16.02; H118 7.44 6.72 17.13; O121 10.59 7.04 17.19; W126 10.21 8.70 17.45; F127 8.06 7.00 17.88; F128 9.34 8.93 19.05; F129 11.81 9.00 18.28; F130 8.36 9.30 16.81; F131 10.53 10.71 17.11", "the path's end": "Hf92 7.67 5.39 14.57; Hf97 8.19 9.34 14.67; Hf108 5.05 7.13 15.09; O109 10.41 8.89 15.55; O115 6.65 6.35 16.02; H118 7.33 6.57 17.35; O121 10.48 7.02 17.21; W126 10.24 8.71 17.44; F127 7.82 6.75 18.17; F128 9.34 8.95 19.02; F129 11.86 8.95 18.26; F130 8.35 9.10 16.79; F131 10.51 10.73 17.12"}, "run_times": ["search for the lowest product with the learned potential PET-MAD and D3(BJ), 2 runs (131 to 133 atoms): 360 to 422 s each on 16 vCPUs (AMD EPYC, Intel Xeon).", "first guesses at the step's saddles with the learned potential PET-MAD and D3(BJ), 2 runs (131 to 133 atoms): 577 to 745 s each on 16 vCPUs (AMD EPYC).", "relaxations with a learned potential, and not DFT, 2 runs (129 to 131 atoms): 26 to 52 s each on one shared H100.", "checks of the proposed structures with the learned potential PET-MAD and D3(BJ), 3 runs (131 to 133 atoms): 43 to 177 s each on 8 vCPUs (AMD EPYC).", "r²SCAN+rVV10 relaxation in VASP, with the learned potential PET-MAD choosing the steps, 10 runs (126 to 131 atoms): 460 to 1,313 s each on 32 vCPUs (AMD EPYC, Intel Xeon).", "r²SCAN+rVV10 single point in VASP, after a rough start in RPBE, 13 runs (126 to 131 atoms): 336 to 639 s each on 32 vCPUs (AMD EPYC, Intel Xeon).", "r²SCAN+rVV10 relaxation of a molecule in VASP, with the learned potential PET-MAD choosing the steps, 2 runs (2 to 7 atoms): 74 to 1,359 s each on 8 vCPUs (AMD EPYC).", "r²SCAN+rVV10 single point of a molecule in VASP, after a rough start in RPBE, 2 runs (2 to 7 atoms): 104 to 162 s each on 8 vCPUs (AMD EPYC).", "relaxations with the learned potential PET-MAD and D3(BJ), 2 runs (129 to 131 atoms): 63 to 163 s each on 16 vCPUs (AMD EPYC, Intel Xeon).", "search for the step's paths with the learned potential PET-MAD and D3(BJ) (131 atoms): 6,871 s on 16 vCPUs (AMD EPYC).", "searches for saddles and their ends with a learned potential, and not DFT, 3 runs (131 atoms): 16 to 565 s each on one shared H100.", "turning groups about their bonds, with no energies: 3 s on 4 vCPUs (Intel Xeon).", "r²SCAN+rVV10 search for saddles and their ends in VASP, with the learned potential PET-MAD choosing the steps (131 atoms): 12,940 s on 32 vCPUs (AMD EPYC).", "rev-vdW-DF2 single point of a molecule in VASP, after a rough start in RPBE (2 atoms): 34 s on 8 vCPUs (Intel Xeon).", "RPBE single point of a molecule in VASP, after a rough start in RPBE (2 atoms): 14 s on 8 vCPUs (Intel Xeon).", "HSE06-D3(BJ) single point of a molecule in VASP, after a rough start in RPBE (2 atoms): 18 s on 8 vCPUs (Intel Xeon).", "rev-vdW-DF2 single point in VASP, after a rough start in RPBE, 4 runs (129 to 131 atoms): 269 to 407 s each on 16 vCPUs (AMD EPYC, Intel Xeon).", "RPBE single point in VASP, after a rough start in RPBE, 4 runs (129 to 131 atoms): 282 to 357 s each on 16 vCPUs (AMD EPYC, Intel Xeon).", "HSE06-D3(BJ) single point in VASP, after a rough start in RPBE, 4 runs (129 to 131 atoms): 1,138 to 5,867 s each on 32 vCPUs (AMD EPYC, Intel Xeon).", "r²SCAN+rVV10 force constants by finite differences in VASP, 4 runs (129 to 131 atoms): 3,501 to 5,041 s each on 32 vCPUs (AMD EPYC, Intel Xeon).", "r²SCAN+rVV10 force constants by finite differences in VASP (2 atoms): 264 s on 8 vCPUs (Intel Xeon)."]}